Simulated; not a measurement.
{"title": "On HfF₄(100), SOCl₂ hands one Cl to one Hf atom, and leaves with one of the surface's halogen atoms", "sort": "barrier of a ligand exchange", "process": "A model of a step in thermal atomic layer etching. Materials and reagents are varied systematically, so this pair needn't be a known or workable etch.", "equation": "F* + SOCl₂ → Cl* + SOFCl", "notation": "A star marks what is bound to the surface. Each gas is the one written molecule, though some would condense or form dimers, as those of Al and Ga do strongly.", "surface": "HfF₄(100). The reacting atom is one of the top Hf atoms, chosen for its low coordination. It starts with 6 F as neighbours, of which 1 F is terminal. Only paths that hand the ligand to that atom were searched.", "series": [{"series": "On fluorides and fluorinated surfaces, SOCl₂ hands one Cl to a metal atom, and leaves with one of the surface's halogen atoms", "what_changes": "the surface", "here": "HfF₄(100)"}, {"series": "On surfaces of HfF₄, SOCl₂ hands one Cl to a metal atom, and leaves with one of the surface's halogen atoms", "what_changes": "the face or the site", "here": "HfF₄(100)"}, {"series": "On HfF₄(100), a reagent hands one Cl to one Hf atom, and leaves with one of the surface's halogen atoms", "what_changes": "the reagent", "here": "SOCl₂"}], "method": {"slab": "The slab was cut from the crystal, at r²SCAN+rVV10's lattice, as a stoichiometric and nonpolar one whose ending the learned potential PET-MAD chose. Both its sides were relaxed in r²SCAN+rVV10 before its lowest atoms were held. For this record DFT relaxed all but the 54 held atoms of the slab's 160 (Hf₃₂F₁₂₈), in a periodic cell of 12.51 by 12.51 Å at 104° (1.52 nm²) that is 30 Å high.", "dft": "Plane-wave PAW DFT, with a cutoff of 570 eV (around which the plane waves fade out), the Γ point alone, Gaussian smearing of 0.02 eV and a dipole correction. Each gas is one molecule in a box, at the same cutoff. Structures were converged on r²SCAN+rVV10's own forces, to 0.03 eV/Å unless a doubt says otherwise, by our optimiser, in which a learned potential only chooses the next point. Each energy is then a single point with a search for lower electronic states, magnetic ones included. The values in HSE06-D3(BJ), rev-vdW-DF2, RPBE and ωB97M-V are such single points on r²SCAN+rVV10's structures, and not those methods' own minima or saddles. RPBE has no dispersion term, so can put a state that dispersion binds, as it does a large adsorbed molecule, far too high.", "search": "Paths were searched with the potential PET-MAD (PET-MAD-S 1.6, learned from r²SCAN without spin), with D3(BJ) added. From 30 choices of reacting atoms it relaxed 224 poses with the bonds half made, tried to climb from 39 of them to saddles, and drove the bonds from 20 other starts, and found 18 paths, repeats included. The choices were of these sorts: S goes to a terminal F of the same Hf atom; S goes to a terminal F that isn't bonded to that Hf atom; S goes to a bridging F of the same Hf atom; S goes to a bridging F that isn't bonded to that Hf atom. 5 of the lowest paths were then tried in DFT. The record gives one that runs downhill from the gas if there is one, and otherwise the lowest, preferring those without side reactions. Each saddle has a negative curvature in DFT, and was followed down on both sides. A lower path, or another reaction altogether, may exist. Any barrier between the gas and the path's start wasn't searched for in DFT. Where a path's products lie above its saddle, it was ranked mostly by their energy in the potential. The potential also searched for deeper bound states, from about 30 starts in which the ligand had already passed. By the potential, none was deep enough for its rise to the products to exceed the path's largest.", "zero_point_terms": "They are harmonic, from the vibrations of 11 atoms at and around the reacting bonds, with all the others held.", "warnings": "The optimiser's points go through the program's interface for dynamics, which can warn of a trajectory's energy whenever the search jumps to an unrelated structure. A real change of electronic state at a given structure shows against its single point, and is then listed as a doubt."}, "known_errors": ["This sort missed our check against the temperatures at which chlorosilanes begin to exchange Cl for F on fluoride powders, which tests only an order. Over 14 cases, the path's highest point over the free reagent in r²SCAN+rVV10 put 16 of 22 like pairs (73%) in the measured order, where the mark was 75% and chance gives 50%. No other reagent or sort of surface was tested. Si(CH₃)₄, which doesn't react, lay above SiCl₄ on 5 of the 5 fluorides that have both values, where the mark was 5 of 6. No single step's measured barrier was found.", "A search with twice the effort and another seed led DFT to a highest saddle or a product over 0.1 eV lower in 8 of 28 repeated cases (by up to 1.19 eV), and to another sort of outcome in 3. On bare oxides alone, it found a lower one in 4 of 7. A finer k-mesh changed 14 cases' energies by 0.003 eV on average (0.4% of their mean size), and by at most 0.01.", "Molecules and crystals passed our check of the changes between like cases, against measured or tabulated enthalpies, which include the vibrations that these energies lack. r²SCAN+rVV10's mean errors, with their shares of the enthalpies' mean size, were 0.17 eV (5%) for 19 sublimations of halides, 0.10 eV (9%) for 13 gaseous dimers and adducts, 0.31 eV (33%) for 9 gas reactions that each exchange two to four F for Cl (half of it from InF₃ alone) and 0.33 eV (35%) for 4 reactions that form gaseous acetylacetonates. In the first two groups its values mostly lie above the enthalpies. On r²SCAN+rVV10's structures the four shares were 4, 8, 50 and 52% in HSE06-D3(BJ); 11, 10, 39 and 46% in rev-vdW-DF2; 43, 42, 41 and 53% in RPBE; 4, 5, 35 and 24% in ωB97M-V.", "Energies are electronic ones, extrapolated to no smearing, with no zero-point, thermal or entropy terms and no spin–orbit coupling. They hold for this slab and coverage, and the slab's size wasn't varied for this case."], "doubts": ["Some of these results are doubtful; see the notes after them."], "reacting_bonds": {"site_and_mechanism": "S goes to a terminal F of the same Hf atom", "bonds_to_form": ["Cl164–Hf30", "S161–F148"], "bonds_to_break": ["S161–Cl164"], "bonds_free_to_break_or_stay": ["F148–Hf30"]}, "outcome": "One saddle was found on the path. The step's largest rise is from the adsorbed complex to the products apart.", "values": [{"quantity": "barrier", "definition": "The energy of the saddle less that of the adsorbed complex. The path itself starts 0.59 eV above the latter, and no barrier between those two was calculated.", "eV": {"r²SCAN+rVV10": 1.22, "HSE06-D3(BJ)": 1.33, "rev-vdW-DF2": 1.06, "RPBE": 0.88, "ωB97M-V": 1.29}, "agreement": "The slab's 4 methods with dispersion span 0.27 eV, or 22% of r²SCAN+rVV10's value.", "zero_point_term_to_add_eV": {"r²SCAN+rVV10": -0.03}}, {"quantity": "saddle's energy from the gas", "definition": "The energy of the saddle less that of the reactants apart. It's negative where the saddle lies below the gas's level.", "eV": {"r²SCAN+rVV10": 0.03, "HSE06-D3(BJ)": 0.21, "rev-vdW-DF2": 0.2, "RPBE": 1.12, "ωB97M-V": -0.04}, "agreement": "The slab's 4 methods with dispersion disagree on the sign, and span 0.25 eV.", "zero_point_term_to_add_eV": {"r²SCAN+rVV10": 0.02}}, {"quantity": "reverse barrier", "definition": "The energy of the saddle less that of the path's end.", "eV": {"r²SCAN+rVV10": 0.35, "HSE06-D3(BJ)": 0.39, "rev-vdW-DF2": 0.24, "RPBE": 0.16, "ωB97M-V": 0.37}, "agreement": "The slab's 4 methods with dispersion span 0.15 eV, or 43% of r²SCAN+rVV10's value.", "zero_point_term_to_add_eV": {"r²SCAN+rVV10": -0.02}}, {"quantity": "largest rise", "definition": "Each method's own largest rise from one state to a later one, between the reactants and the products, among the states that it calculated. In r²SCAN+rVV10 it's from the adsorbed complex to the products apart.", "eV": {"r²SCAN+rVV10": 1.38, "HSE06-D3(BJ)": 1.33, "rev-vdW-DF2": 1.13, "RPBE": 1.12, "ωB97M-V": 1.4}, "agreement": "The slab's 4 methods with dispersion span 0.27 eV, or 20% of r²SCAN+rVV10's value.", "zero_point_term_to_add_eV": {"r²SCAN+rVV10": -0.04}}, {"quantity": "adsorption energy", "definition": "The energy of the adsorbed complex less that of the reactants apart. It's negative where the gas binds, before it reacts. Only places near the reacting sites were searched.", "eV": {"r²SCAN+rVV10": -1.2, "HSE06-D3(BJ)": -1.13, "rev-vdW-DF2": -0.86, "RPBE": 0.24, "ωB97M-V": -1.33}, "agreement": "The slab's 4 methods with dispersion agree on the sign, and span 0.47 eV, or 39% of r²SCAN+rVV10's value. RPBE, without dispersion, has the opposite sign to r²SCAN+rVV10.", "zero_point_term_to_add_eV": {"r²SCAN+rVV10": 0.05}}, {"quantity": "reaction energy", "definition": "The energy of the products apart less that of the reactants apart. It's negative where the step releases energy. The surface after was relaxed from this path's end, and may not be in its lowest form.", "eV": {"r²SCAN+rVV10": 0.19, "HSE06-D3(BJ)": 0.13, "rev-vdW-DF2": 0.27, "RPBE": 0.37, "ωB97M-V": 0.07}, "agreement": "The slab's 4 methods with dispersion agree on the sign, and span 0.20 eV, or 105% of r²SCAN+rVV10's value. RPBE, without dispersion, has the same sign as r²SCAN+rVV10.", "zero_point_term_to_add_eV": {"r²SCAN+rVV10": 0.01}}, {"quantity": "reaction energy before anything leaves", "definition": "The energy of the path's end less that of the reactants apart.", "eV": {"r²SCAN+rVV10": -0.32, "HSE06-D3(BJ)": -0.19, "rev-vdW-DF2": -0.04, "RPBE": 0.97, "ωB97M-V": -0.41}, "agreement": "The slab's 4 methods with dispersion agree on the sign, and span 0.37 eV, or 116% of r²SCAN+rVV10's value. RPBE, without dispersion, has the opposite sign to r²SCAN+rVV10.", "zero_point_term_to_add_eV": {"r²SCAN+rVV10": 0.04}}, {"quantity": "desorption energy of what leaves", "definition": "The energy of the products apart less that of the path's end. It includes the surface's relaxation afterwards, and no barrier to it was searched for.", "eV": {"r²SCAN+rVV10": 0.5, "HSE06-D3(BJ)": 0.31, "rev-vdW-DF2": 0.31, "RPBE": -0.6, "ωB97M-V": 0.47}, "agreement": "The slab's 4 methods with dispersion agree on the sign, and span 0.19 eV, or 38% of r²SCAN+rVV10's value. RPBE, without dispersion, has the opposite sign to r²SCAN+rVV10.", "zero_point_term_to_add_eV": {"r²SCAN+rVV10": -0.03}}], "rate_constants": {"about": "log₁₀ of rates in s⁻¹ over one saddle at one site, by harmonic transition-state theory. Each takes its method's energies, and r²SCAN+rVV10's quantum vibrations of the atoms that the zero-point terms cover, with those under 50 cm⁻¹ raised to that. The spread is that of the methods with dispersion. It isn't the whole error, since tunnelling, other paths, anharmonic motion and the other atoms' entropy are left out. None is given where a barrier is too low for the theory, or from a molecule that the method binds by under 3kT. They haven't been checked against measurements, and aren't rates of growth or etching.", "tables": [{"of": "From the gas over the saddle. It's for a free site and an ideal gas at 1 Torr, and holds while adsorbed molecules mostly desorb again. None is given where they would mostly fill the site. The products lie above this saddle, so the whole step can be far slower.", "rates": [{"celsius": 150, "log10_per_second": {"r²SCAN+rVV10": null, "HSE06-D3(BJ)": -3.0, "rev-vdW-DF2": -2.9, "RPBE": -13.9, "ωB97M-V": null}}, {"celsius": 250, "log10_per_second": {"r²SCAN+rVV10": -0.6, "HSE06-D3(BJ)": -2.3, "rev-vdW-DF2": -2.2, "RPBE": -11.2, "ωB97M-V": 0.0}, "spread_in_decades": 2.3}, {"celsius": 350, "log10_per_second": {"r²SCAN+rVV10": -0.4, "HSE06-D3(BJ)": -1.9, "rev-vdW-DF2": -1.8, "RPBE": -9.3, "ωB97M-V": 0.1}, "spread_in_decades": 2.0}]}, {"of": "From the adsorbed complex over the saddle. The molecule can desorb instead, so this doesn't rank gases by how readily they react. The products lie above this saddle, so the whole step can be far slower.", "rates": [{"celsius": 150, "log10_per_second": {"r²SCAN+rVV10": -1.4, "HSE06-D3(BJ)": -2.7, "rev-vdW-DF2": 0.6, "RPBE": null, "ωB97M-V": -2.2}, "spread_in_decades": 3.3}, {"celsius": 250, "log10_per_second": {"r²SCAN+rVV10": 1.4, "HSE06-D3(BJ)": 0.3, "rev-vdW-DF2": 3.0, "RPBE": null, "ωB97M-V": 0.8}, "spread_in_decades": 2.7}, {"celsius": 350, "log10_per_second": {"r²SCAN+rVV10": 3.3, "HSE06-D3(BJ)": 2.4, "rev-vdW-DF2": 4.6, "RPBE": null, "ωB97M-V": 2.8}, "spread_in_decades": 2.2}]}, {"of": "Backwards from the path's end over the saddle. The molecule can desorb instead, so this doesn't rank gases by how readily they react.", "rates": [{"celsius": 150, "log10_per_second": {"r²SCAN+rVV10": 8.6, "HSE06-D3(BJ)": 8.0, "rev-vdW-DF2": 9.9, "RPBE": null, "ωB97M-V": 8.3}, "spread_in_decades": 1.9}, {"celsius": 250, "log10_per_second": {"r²SCAN+rVV10": 9.4, "HSE06-D3(BJ)": 8.9, "rev-vdW-DF2": 10.4, "RPBE": null, "ωB97M-V": 9.2}, "spread_in_decades": 1.5}, {"celsius": 350, "log10_per_second": {"r²SCAN+rVV10": 9.9, "HSE06-D3(BJ)": 9.5, "rev-vdW-DF2": 10.8, "RPBE": null, "ωB97M-V": 9.7}, "spread_in_decades": 1.3}]}]}, "states": {"about": "All of these are r²SCAN+rVV10's, unless a key names another method. An atom's number is its place in the cell, and a bonded neighbour is any atom within about 1.3 times the sum of the covalent radii, which at a saddle can be a mere contact. Energies count from the surface before the step, with any arriving gas far away. An imaginary wavenumber is from DFT's curvature along a direction that the optimiser's model gave, so its size is a lower limit. Stiff vibrations are the harmonic ones above 1300 cm⁻¹, of the atoms around the reacting bonds alone. A slab's gap and edges are those of the whole thin slab at its k-points, surface states and underside included, so they aren't the material's own. Where a molecule has no bound empty level, its LUMO is a state of its box. The dipole is the whole cell's, and is positive where its positive end is on top.", "in_order": [{"state": "the surface before the step", "is": "a minimum", "lengths_Å": {"F148–Hf30": 1.87}, "bonded_neighbours_Å": {"Hf30": "F148 1.87, F128 2.01, F134 2.02, F117 2.02, F139 2.04, F109 2.11", "F148": "Hf30 1.87"}, "bader_charges_e": {"Hf30": 2.91, "F148": -0.66}, "gap_eV": {"r²SCAN+rVV10": 6.04, "HSE06-D3(BJ)": 7.61}, "band_edges_from_the_vacuum_eV": {"r²SCAN+rVV10": {"highest_filled": -10.82, "lowest_empty": -4.78}, "HSE06-D3(BJ)": {"highest_filled": -11.98, "lowest_empty": -4.38}}, "dipole_e_Å": 0.0}, {"state": "the arriving gas", "is": "a molecule of SOCl₂", "lengths_Å": {"S161–Cl164": 2.09}, "bonded_neighbours_Å": {"S161": "O162 1.44, Cl163 2.09, Cl164 2.09", "Cl164": "S161 2.09"}, "bader_charges_e": {"S161": 1.76, "Cl164": -0.27}, "homo_lumo_gap_eV": {"r²SCAN+rVV10": 4.44, "HSE06-D3(BJ)": 5.38}}, {"state": "the adsorbed complex", "is": "a minimum off the path, the lowest that was found with the gas whole, which may lie at another site", "energy_eV": -1.2, "lengths_Å": {"S161–Cl164": 2.01, "O162–Hf30": 2.24, "S161–Hf30": 3.36}, "bonded_neighbours_Å": {"Hf30": "F148 1.89, F134 2.06, F128 2.06, F117 2.07, F109 2.07, F139 2.08, O162 2.24", "S161": "O162 1.49, Cl164 2.01, Cl163 2.03", "O162": "S161 1.49, Hf30 2.24", "Cl164": "S161 2.01"}, "bader_charges_e": {"Hf30": 2.92, "S161": 1.71, "O162": -1.32, "Cl164": -0.14, "sum over the atoms from the gas": 0.1}, "gap_eV": {"r²SCAN+rVV10": 4.73, "HSE06-D3(BJ)": 5.78}, "dipole_e_Å": 0.6, "other_bonds_since_the_reactants": "Hf30–O162 formed"}, {"state": "the path's start", "is": "a minimum", "energy_eV": -0.61, "lengths_Å": {"Cl164–Hf30": 2.71, "S161–F148": 3.16, "S161–Cl164": 2.29, "F148–Hf30": 1.89}}, {"state": "the saddle", "is": "a saddle", "energy_eV": 0.03, "lengths_Å": {"Cl164–Hf30": 2.42, "S161–F148": 2.3, "S161–Cl164": 3.15, "F148–Hf30": 2.0}, "angles_deg": {"S161–Cl164–Hf30": 87, "F148–Hf30–Cl164": 80, "Cl164–S161–F148": 61, "Hf30–F148–S161": 127}, "imaginary_wavenumber_per_cm": 184, "stiff_vibrations_per_cm": [1309], "bonded_neighbours_Å": {"Hf30": "F148 2.00, F134 2.05, F117 2.05, F128 2.08, F109 2.11, F139 2.12, Cl164 2.42", "F148": "Hf30 2.00", "S161": "O162 1.42, Cl163 1.99", "Cl164": "Hf30 2.42"}, "bader_charges_e": {"Hf30": 2.87, "F148": -0.69, "S161": 1.97, "Cl164": -0.6}, "gap_eV": {"r²SCAN+rVV10": 1.6, "HSE06-D3(BJ)": 2.52}, "dipole_e_Å": 0.7}, {"state": "the path's end", "is": "a minimum", "energy_eV": -0.32, "lengths_Å": {"Cl164–Hf30": 2.34, "S161–F148": 1.88, "S161–Cl164": 3.68, "F148–Hf30": 2.17}, "stiff_vibrations_per_cm": [1333], "bonded_neighbours_Å": {"Hf30": "F134 2.03, F117 2.06, F109 2.06, F128 2.07, F139 2.12, F148 2.17, Cl164 2.34", "F148": "S161 1.88, Hf30 2.17", "S161": "O162 1.42, F148 1.88, Cl163 2.01", "Cl164": "Hf30 2.34"}, "bader_charges_e": {"Hf30": 2.85, "F148": -0.65, "S161": 2.05, "Cl164": -0.59}, "gap_eV": {"r²SCAN+rVV10": 3.32, "HSE06-D3(BJ)": 4.39}, "dipole_e_Å": 0.47}, {"state": "the surface after the step", "is": "a minimum", "lengths_Å": {"Cl164–Hf30": 2.3}, "bonded_neighbours_Å": {"Hf30": "F128 2.00, F134 2.02, F117 2.02, F139 2.04, F109 2.10, Cl164 2.30", "Cl164": "Hf30 2.30"}, "bader_charges_e": {"Hf30": 2.82, "Cl164": -0.57}, "gap_eV": {"r²SCAN+rVV10": 4.67, "HSE06-D3(BJ)": 5.77}, "band_edges_from_the_vacuum_eV": {"r²SCAN+rVV10": {"highest_filled": -9.41, "lowest_empty": -4.74}, "HSE06-D3(BJ)": {"highest_filled": -10.09, "lowest_empty": -4.33}}, "dipole_e_Å": 0.04}, {"state": "the leaving gas", "is": "a molecule of SOClF", "lengths_Å": {"S161–F148": 1.61}, "stiff_vibrations_per_cm": [1302], "bonded_neighbours_Å": {"F148": "S161 1.61", "S161": "O162 1.43, F148 1.61, Cl163 2.09"}, "bader_charges_e": {"F148": -0.67, "S161": 2.21}, "homo_lumo_gap_eV": {"r²SCAN+rVV10": 5.14, "HSE06-D3(BJ)": 6.18}}]}, "structures": {"about": "Positions in Å of the reacting groups and the atoms that hold them, with the vacuum along +z. The minima and saddles are r²SCAN+rVV10's. The slab is periodic in its plane, so two bonded atoms may be printed a cell apart.", "the path's start": "Hf30 4.18 6.53 17.86; F109 5.42 5.97 16.25; F117 3.95 4.50 18.04; F128 5.82 7.72 18.16; F134 3.63 8.32 17.05; F139 2.84 6.06 16.36; F148 2.75 6.79 19.07; S161 3.73 4.62 21.16; O162 4.39 3.76 22.09; Cl163 2.89 6.17 22.18; Cl164 5.41 5.82 20.17", "the saddle": "Hf30 4.15 6.52 17.89; F109 5.46 5.95 16.34; F117 3.99 4.48 18.00; F128 5.88 7.63 18.17; F134 3.69 8.37 17.14; F139 2.95 6.08 16.20; F148 2.25 6.72 18.50; S161 1.32 5.87 20.44; O162 1.64 4.95 21.47; Cl163 1.33 7.73 21.15; Cl164 4.45 6.27 20.28", "the path's end": "Hf30 4.22 6.53 17.88; F109 5.48 5.90 16.38; F117 3.92 4.50 18.06; F128 5.79 7.87 17.88; F134 3.46 8.32 17.29; F139 2.91 6.08 16.27; F148 2.21 6.56 18.69; S161 1.19 6.12 20.22; O162 1.96 5.18 20.96; Cl163 1.43 7.95 21.03; Cl164 4.86 6.38 20.13"}, "notes_on_the_results": {"doubts": ["The path's start lies 0.59 eV above the adsorbed complex. No path up to it was converged, so a higher saddle may lie there.", "DFT also converged a saddle 0.25 eV lower, on a proposed path that it didn't follow. That may belong to only a part of the step or lead to a poorer product, or the barrier may be that much lower."]}, "run_times": ["search for a molecule's low forms with the learned potential OrbMol-v2, 2 runs (4 atoms): 10 to 12 s each on 8 vCPUs (AMD EPYC).", "search for the step's paths with the learned potential PET-MAD and D3(BJ) (164 atoms): 6,513 s on 16 vCPUs (Intel Xeon).", "r²SCAN+rVV10 relaxation, with the learned potential PET-MAD choosing the steps, 10 runs (160 to 164 atoms): 63 to 312 s each on 16 vCPUs (AMD EPYC, Intel Xeon).", "r²SCAN+rVV10 single point, with a search for lower electronic states, 13 runs (160 to 164 atoms): 126 to 1,099 s each on 16 vCPUs (AMD EPYC, Intel Xeon).", "r²SCAN+rVV10 relaxation of a molecule in the DFT code, with the learned potential PET-MAD choosing the steps, 3 runs (4 atoms): 16 to 26 s each on 8 vCPUs (AMD EPYC, Intel Xeon).", "r²SCAN+rVV10 single point of a molecule in the DFT code, with a search for lower electronic states, 5 runs (4 atoms): 19 to 289 s each on 8 vCPUs (AMD EPYC, Intel Xeon).", "r²SCAN+rVV10 search for saddles and their ends in the DFT code, with the learned potential PET-MAD choosing the steps (164 atoms): 1,104 s on 16 vCPUs (AMD EPYC).", "rev-vdW-DF2 single point of a molecule in the DFT code, with a search for lower electronic states, 4 runs (4 atoms): 14 to 44 s each on 8 vCPUs (AMD EPYC, Intel Xeon).", "RPBE single point of a molecule in the DFT code, with a search for lower electronic states, 4 runs (4 atoms): 9 to 24 s each on 8 vCPUs (AMD EPYC, Intel Xeon).", "HSE06-D3(BJ) single point of a molecule in the DFT code, with a search for lower electronic states, 4 runs (4 atoms): 22 to 58 s each on 8 vCPUs (AMD EPYC, Intel Xeon).", "ωB97M-V single point of a molecule in the DFT code, with a search for lower electronic states, 4 runs (4 atoms): 43 to 174 s each on 8 vCPUs (AMD EPYC, Intel Xeon).", "rev-vdW-DF2 single point, with a search for lower electronic states, 3 runs (160 atoms): 73 to 95 s each on 16 vCPUs (AMD EPYC).", "RPBE single point, with a search for lower electronic states, 3 runs (160 atoms): 57 to 61 s each on 16 vCPUs (AMD EPYC).", "HSE06-D3(BJ) single point, with a search for lower electronic states (160 atoms): 26 s on one H100.", "ωB97M-V single point, with a search for lower electronic states, 3 runs (160 atoms): 65 to 73 s each on one H200.", "rev-vdW-DF2 single points on 4 structures in the DFT code, with a search for lower electronic states (164 atoms): 384 s on 16 vCPUs (AMD EPYC).", "RPBE single points on 4 structures in the DFT code, with a search for lower electronic states (164 atoms): 283 s on 16 vCPUs (AMD EPYC).", "HSE06-D3(BJ) single points on 4 structures in the DFT code, with a search for lower electronic states (164 atoms): 9,614 s on 16 vCPUs (Intel Xeon).", "a run of the DFT code that needed more memory (164 atoms): 11,638 s on 16 vCPUs (Intel Xeon).", "ωB97M-V single points on 4 structures in the DFT code, with a search for lower electronic states (164 atoms): 330 s on one H100.", "r²SCAN+rVV10 force constants by finite differences in the DFT code, 5 runs (160 to 164 atoms): 487 to 2,445 s each on 16 vCPUs (AMD EPYC, Intel Xeon).", "r²SCAN+rVV10 force constants by finite differences in the DFT code, 2 runs (4 atoms): 74 to 198 s each on 8 vCPUs (AMD EPYC, Intel Xeon).", "search for bound states with the learned potential PET-MAD and D3(BJ) (164 atoms): 597 s on 16 vCPUs (AMD EPYC).", "HSE06-D3(BJ) single point, with a search for lower electronic states, 2 runs (160 atoms): 26 to 29 s each on one H200.", "search for low forms with the learned potential PET-MAD and D3(BJ) (160 atoms): 2,476 s on 16 vCPUs (AMD EPYC).", "r²SCAN+rVV10 relaxation of a molecule in the DFT code, with the learned potential OrbMol-v2 choosing the steps, 2 runs (4 atoms): 31 to 32 s each on 16 vCPUs (AMD EPYC)."]}